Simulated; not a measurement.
{"material": "A free film of tetragonal (P4₂/nmc) ZrO2 with (101) faces, 6 layers of cations thick, at its crystal's own lattice, bare, doped with 1 × (2 Lu for Zr and 1 O vacancy) in the cell", "series": ["A free film of tetragonal (P4₂/nmc) ZrO2 with (101) faces, 6 layers of cations thick, at its crystal's own lattice, bare, doped with 1 × (a dopant's neutral group) in the cell. What changes is the dopant.", "A free film of a compound in the phase tetragonal (P4₂/nmc) with (101) faces, 6 layers of cations thick, at its crystal's own lattice, bare, doped with 1 × (2 Lu for the host's cation and 1 O vacancy) in the cell. What changes is the compound.", "A free film of ZrO2, 6 layers of cations thick, with 4 in each, at its crystal's own lattice, doped with 1 × (2 Lu for Zr and 1 O vacancy) in the cell. What changes is the phase and its face."], "method": "Plane-wave PAW DFT in VASP 6.6.1, with static nuclei and a 600 eV cutoff, on a neutral periodic film of Zr22Lu2O47 with 14 Å of vacuum and a dipole correction. It was cut from the crystal's r²SCAN+rVV10 structure (indexed on a cell of 3.595, 3.595 and 5.204 Å at 90.0°, 90.0° and 90.0°), with a face of 7.189 × 7.275 Å at 60.4°. The 4f shell of Lu is held in the core. Energies are on a 1×2 k-mesh that is shifted off Γ. Levels are on a 2×2 one with Γ, which can miss a band's edge, and so are HSE06's energies, as differences from r²SCAN+rVV10's. One-shot HSE06 is HSE06's energy and levels on r²SCAN+rVV10's orbitals, without self-consistency. There is no vibrational energy, substrate or electrode. The cell has 24 cation sites, 4 in each layer, so the dopants aren't dilute. At each depth the learned potential PET-MAD, with an electrostatic term of ours, searched their sites and surroundings, from the undoped film's r²SCAN+rVV10 structure. The dopants stay in the named layers of cations, or for an anion beside them, and anything that only balances their charge may lie about a layer further. The middle is only 2 layers under a face's, so it isn't the bulk. It is both central layers, which dopants may share, so the sign of the vacuum's step there can depend on which the search took. r²SCAN+rVV10 relaxed the lowest few, with every atom free and steps from PET-MAD, and the other functionals' values are single points on the lowest that keeps the phase, or failing that the lowest. For the solution energy the undoped film takes up 2 cations of bixbyite Lu2O3 and gives off 2 cations of monoclinic ZrO2. By our own mark, a doped film keeps its phase if the bonds of the half of its cations that lie furthest from the dopants are, as vectors, within 0.16 Å of the undoped film's on average.", "known_errors": ["r²SCAN+rVV10's segregation energies, against 4 estimated from annealed surfaces (Y in ZrO2 and Al2O3, Ca in MgO and Mg in Al2O3): 143% off on average (our mark is 50%), and 3 are too large in size; 4 of 4 have the right sign. This missed our marks. Their trends across dopants, and the solution energies, are unchecked.", "The crystals' ionisation energies in HSE06, one-shot or self-consistent, against 9 from photoemission on oxides and GaN: 7% off on average (our mark is 10%), and 3 are too large in size; the changes between them are 71% off (mark 50%), and 24 of 27 go the right way. This missed our marks.", "A search with twice the effort, from another seed, found a lower form, by over 0.05 eV a cell, in 3 of 35 of the dopants' depths that keep their phase. The largest gain was 1.05 eV a cell, or 70% of their mean solution energy.", "In PBEsol, Quantum ESPRESSO's energies for each area differ from VASP's by 1.1% on average, in 82 of our bare films.", "On average over the 319 of our bare ZrO2 films that had both, one-shot HSE06 differs from self-consistent HSE06 by 0.2% in the energy for each area, +0.05 eV (+0.6%) in the ionisation energy and +0.12 eV (+2.4%) in the gap.", "A dopant's own empty level may be further off. One-shot gaps are wider than self-consistent ones by 10% in TiO2, 32% in CeO2, and within 5% of them in our other compounds that had both.", "A doped film often has several nearly tied forms, and which is lowest can change the vacuum's step by 1 eV, or as much as its whole size."], "doubts": ["Some of these results are doubtful; see the notes after them."], "thickness_at_the_crystal's_density_nm": 1.77, "segregation_energy_eV_per_Lu": {"about": "The film's energy with the dopants there, over that with them in its middle.", "in the top layer": {"r²SCAN+rVV10": -0.4, "r²SCAN": -0.394, "PBEsol": -0.337, "LDA": -0.324, "one-shot HSE06": -0.402, "methods_agree_on_the_sign": "yes"}, "in the second layer": {"r²SCAN+rVV10": -0.45, "r²SCAN": -0.452, "PBEsol": -0.417, "LDA": -0.414, "one-shot HSE06": -0.449, "methods_agree_on_the_sign": "yes"}}, "about_the_edges": "Against the vacuum beside each face. The film's own edges are its last filled and first empty levels, wherever in the film they lie.", "the_undoped_film's_own_edges_eV": {"r²SCAN+rVV10": {"top": {"ionisation_energy": 7.14, "electron_affinity": 2.93}, "bottom": {"ionisation_energy": 7.14, "electron_affinity": 2.93}, "gap": 4.21}, "one-shot HSE06": {"top": {"ionisation_energy": 7.88, "electron_affinity": 2.45}, "bottom": {"ionisation_energy": 7.88, "electron_affinity": 2.45}, "gap": 5.44}}, "about_the_sites": "Coordinations are Hoppe's effective ones, with their weighted bond lengths, and charges are Bader's. A vacancy's place is the undoped film's O site that is left over when the others are paired with the doped film's anions. Those often move so that two or more sites share the vacancy, and another of them, a few Å away, could then as well have been given.", "with_the_dopants": {"in the top layer": {"search": "PET-MAD relaxed 804 starts, of which 123 left the phase, and r²SCAN+rVV10 relaxed 4. Of PET-MAD's starts, 8 came from the forms that like dopants or hosts take. The others ended +0.00, +0.02 (out of the phase) and +0.07 eV from this one.", "r²SCAN+rVV10_change_in_the_bonds_far_from_them_A": 0.03, "that_change_in_each_layer_from_the_top_A": [0.47, 0.23, 0.06, 0.02, 0.02, 0.05], "solution_energy_eV_per_Lu": {"r²SCAN+rVV10": -0.365, "r²SCAN": -0.383, "PBEsol": -0.387, "LDA": -0.35, "one-shot HSE06": -0.466, "methods_agree_on_the_sign": "yes"}, "change_from_the_undoped_film_in_the_top's_vacuum_over_the_bottom's_eV": {"r²SCAN+rVV10": -0.3, "r²SCAN": -0.3, "PBEsol": -0.33, "LDA": -0.32}, "the_film's_own_edges_eV": {"r²SCAN+rVV10": {"top": {"ionisation_energy": 6.62, "electron_affinity": 2.57}, "bottom": {"ionisation_energy": 6.93, "electron_affinity": 2.87}, "gap": 4.06}, "one-shot HSE06": {"top": {"ionisation_energy": 7.39, "electron_affinity": 2.08}, "bottom": {"ionisation_energy": 7.69, "electron_affinity": 2.38}, "gap": 5.31}}, "r²SCAN+rVV10_sites": [{"what": "Lu", "depth_under_the_top_layer_A": -0.07, "coordination": 5.9, "bond_A": 2.219, "bader_charge_e": 2.13}, {"what": "Lu", "depth_under_the_top_layer_A": 0.12, "distances_to_those_before_A": [3.6], "coordination": 6.2, "bond_A": 2.273, "bader_charge_e": 2.16}, {"what": "O vacancy", "depth_under_the_top_layer_A": 0.69, "distances_to_those_before_A": [2.2, 4.03]}]}, "in the second layer": {"search": "PET-MAD relaxed 804 starts, of which 104 left the phase, and r²SCAN+rVV10 relaxed 3. Of PET-MAD's starts, 8 came from the forms that like dopants or hosts take. The others ended +0.00 and +0.14 eV from this one.", "r²SCAN+rVV10_change_in_the_bonds_far_from_them_A": 0.02, "that_change_in_each_layer_from_the_top_A": [0.52, 0.29, 0.09, 0.03, 0.01, 0.02], "solution_energy_eV_per_Lu": {"r²SCAN+rVV10": -0.415, "r²SCAN": -0.441, "PBEsol": -0.467, "LDA": -0.439, "one-shot HSE06": -0.513, "methods_agree_on_the_sign": "yes"}, "change_from_the_undoped_film_in_the_top's_vacuum_over_the_bottom's_eV": {"r²SCAN+rVV10": -0.96, "r²SCAN": -0.96, "PBEsol": -0.89, "LDA": -0.89}, "the_film's_own_edges_eV": {"r²SCAN+rVV10": {"top": {"ionisation_energy": 6.19, "electron_affinity": 1.91}, "bottom": {"ionisation_energy": 7.15, "electron_affinity": 2.87}, "gap": 4.28}, "one-shot HSE06": {"top": {"ionisation_energy": 6.93, "electron_affinity": 1.44}, "bottom": {"ionisation_energy": 7.89, "electron_affinity": 2.4}, "gap": 5.49}}, "r²SCAN+rVV10_sites": [{"what": "Lu", "depth_under_the_top_layer_A": 2.9, "coordination": 7.4, "bond_A": 2.281, "bader_charge_e": 2.15}, {"what": "Lu", "depth_under_the_top_layer_A": 2.92, "distances_to_those_before_A": [3.63], "coordination": 7.5, "bond_A": 2.274, "bader_charge_e": 2.15}, {"what": "O vacancy", "depth_under_the_top_layer_A": 0.67, "distances_to_those_before_A": [4.07, 4.22]}]}, "in the middle": {"search": "PET-MAD relaxed 713 starts, of which 660 left the phase, and r²SCAN+rVV10 relaxed 5. Of PET-MAD's starts, 11 came from the forms that like dopants or hosts take. The others ended -0.25 (out of the phase), -0.01 (out of the phase), +0.11 and +0.11 eV from this one.", "r²SCAN+rVV10_change_in_the_bonds_far_from_them_A": 0.12, "that_change_in_each_layer_from_the_top_A": [0.03, 0.07, 0.26, 0.47, 0.24, 0.23], "solution_energy_eV_per_Lu": {"r²SCAN+rVV10": 0.035, "r²SCAN": 0.011, "PBEsol": -0.05, "LDA": -0.026, "one-shot HSE06": -0.064, "methods_agree_on_the_sign": "no"}, "change_from_the_undoped_film_in_the_top's_vacuum_over_the_bottom's_eV": {"r²SCAN+rVV10": 0.0, "r²SCAN": 0.0, "PBEsol": 0.01, "LDA": 0.01}, "the_film's_own_edges_eV": {"r²SCAN+rVV10": {"top": {"ionisation_energy": 7.14, "electron_affinity": 2.83}, "bottom": {"ionisation_energy": 7.14, "electron_affinity": 2.82}, "gap": 4.31}, "one-shot HSE06": {"top": {"ionisation_energy": 7.88, "electron_affinity": 2.33}, "bottom": {"ionisation_energy": 7.88, "electron_affinity": 2.33}, "gap": 5.55}}, "r²SCAN+rVV10_sites": [{"what": "Lu", "depth_under_the_top_layer_A": 8.74, "coordination": 7.0, "bond_A": 2.263, "bader_charge_e": 2.15}, {"what": "Lu", "depth_under_the_top_layer_A": 5.94, "distances_to_those_before_A": [3.51], "coordination": 7.6, "bond_A": 2.286, "bader_charge_e": 2.16}, {"what": "O vacancy", "depth_under_the_top_layer_A": 8.21, "distances_to_those_before_A": [4.05, 4.25]}]}}, "r²SCAN+rVV10_structure_with_the_dopants_in_the_second_layer": {"cell_A": [[7.189, 0.0, 0.0], [3.595, 6.325, 0.0], [0.0, 0.0, 30.4]], "fractional_positions": {"O": "0.6167 0.2570 0.7705; 0.1763 0.1419 0.7679; 0.5936 0.7602 0.7642; 0.1435 0.7564 0.7636; 0.7864 0.9244 0.7235; 0.8111 0.4091 0.7229; 0.2777 0.4071 0.7191; 0.4280 0.6396 0.6813; 0.4445 0.0403 0.6790; 0.9975 0.0532 0.6767; 0.9426 0.6081 0.6727; 0.5957 0.2733 0.6340; 0.1270 0.2669 0.6249; 0.1443 0.7245 0.6183; 0.6169 0.7431 0.6168; 0.7809 0.9527 0.5756; 0.2607 0.9490 0.5747; 0.8019 0.3818 0.5712; 0.3051 0.3924 0.5685; 0.9382 0.6083 0.5301; 0.4437 0.6148 0.5280; 0.4684 0.0510 0.5201; 0.9715 0.0553 0.5180; 0.6040 0.2769 0.4803; 0.1112 0.2799 0.4798; 0.1401 0.7091 0.4724; 0.6408 0.7159 0.4703; 0.2758 0.9384 0.4322; 0.7782 0.9413 0.4315; 0.8062 0.3771 0.4225; 0.3098 0.3775 0.4218; 0.9438 0.6014 0.3830; 0.4462 0.6023 0.3829; 0.4768 0.0391 0.3746; 0.9769 0.0424 0.3736; 0.6151 0.2649 0.3338; 0.1159 0.2671 0.3335; 0.1418 0.7062 0.3255; 0.6416 0.7065 0.3252; 0.7803 0.9280 0.2875; 0.2781 0.9293 0.2873; 0.8160 0.3648 0.2794; 0.3161 0.3671 0.2789; 0.9515 0.5897 0.2364; 0.4514 0.5919 0.2362; 0.4721 0.0384 0.2298; 0.9694 0.0376 0.2295", "Zr": "0.4635 0.5710 0.7454; 0.4604 0.0887 0.7444; 0.9425 0.0927 0.7436; 0.9425 0.6119 0.7371; 0.2777 0.4273 0.6467; 0.2863 0.9206 0.6414; 0.6200 0.7536 0.5488; 0.1187 0.2554 0.5486; 0.6235 0.2488 0.5481; 0.1189 0.7542 0.5478; 0.4585 0.5769 0.4520; 0.9583 0.5760 0.4513; 0.4567 0.0794 0.4512; 0.9568 0.0803 0.4506; 0.7962 0.9019 0.3553; 0.2970 0.9009 0.3550; 0.2951 0.4080 0.3533; 0.7941 0.4076 0.3532; 0.1393 0.2274 0.2607; 0.6407 0.2233 0.2604; 0.1255 0.7409 0.2567; 0.6250 0.7405 0.2566", "Lu": "0.7877 0.4238 0.6474; 0.7778 0.9279 0.6464"}}, "notes_on_the_results": {"doubts": ["The film with the dopants in the middle is only metastable. Another, in which the bonds far from them change by 0.43 Å, lies 0.25 eV a cell lower in r²SCAN+rVV10. No barrier towards the lower film was calculated, so this one may only rest on a shoulder on the way there.", "The undoped film may have such a lower form too, whether or not its own record has found one, so this doesn't show that the dopants cause it."]}, "run_times": ["a crystal's r²SCAN+rVV10 relaxation in VASP, with steps from PET-MAD, 2 runs (12 atoms): 274 to 305 s each on 16 vCPUs (AMD EPYC).", "a search of the faces with the learned potential PET-MAD, 2 runs (72 atoms): 197 to 273 s each on 16 vCPUs (Intel Xeon).", "a film's r²SCAN+rVV10 relaxation in VASP, with steps from PET-MAD, 23 runs (71 to 72 atoms): 747 to 2,282 s each on 16 vCPUs (AMD EPYC, Intel Xeon).", "a search of the dopants' sites with the learned potential PET-MAD, 12 runs (71 atoms): 329 to 683 s each on 32 vCPUs (AMD EPYC, Intel Xeon).", "a search of the dopants' sites with the learned potential PET-MAD, 4 runs (71 atoms): 82 to 232 s each on 8 vCPUs (AMD EPYC, Intel Xeon).", "a film's single points in VASP, in r²SCAN+rVV10, r²SCAN, PBEsol and the LDA, with Bader's charges by critic2, 4 runs (71 to 72 atoms): 1,569 to 2,722 s each on 16 vCPUs (AMD EPYC, Intel Xeon).", "a film's one-shot HSE06 single point in VASP, after one in r²SCAN+rVV10, 4 runs (71 to 72 atoms): 1,350 to 1,915 s each on 32 vCPUs (AMD EPYC).", "a crystal's single points in VASP, in r²SCAN+rVV10, r²SCAN, PBEsol and the LDA, with Bader's charges by critic2 (12 atoms): 263 s on 8 vCPUs (AMD EPYC).", "a crystal's one-shot HSE06 single point in VASP, after one in r²SCAN+rVV10, 2 runs (12 atoms): 197 to 312 s each on 8 vCPUs (AMD EPYC).", "a crystal's r²SCAN+rVV10 relaxation in VASP, with steps from PET-MAD (40 atoms): 1,282 s on 32 vCPUs (Intel Xeon).", "a crystal's single points in VASP, in r²SCAN+rVV10, r²SCAN, PBEsol and the LDA, with Bader's charges by critic2 (40 atoms): 1,402 s on 32 vCPUs (Intel Xeon).", "a crystal's one-shot HSE06 single point in VASP, after one in r²SCAN+rVV10 (40 atoms): 975 s on 16 vCPUs (AMD EPYC).", "a crystal's single points in VASP, in r²SCAN+rVV10, r²SCAN, PBEsol and the LDA, with Bader's charges by critic2 (12 atoms): 179 s on 16 vCPUs (AMD EPYC)."]}